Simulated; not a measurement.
{"formula": "Ba2Pd4CuGe3", "space_group": "P-4m2", "property": "Bader charges", "method": {"name": "r²SCAN, with Bader's analysis of the density", "program": "our DFT code", "known_error": "In our tests on over 100 crystals, our DFT code's and VASP's mean charges of an element differed by 0.01 e in the median, and by about 0.3 e at most, in perchlorates, where our DFT code's match a calculation with all the electrons."}, "notes": ["Sites are numbered by element in the order of the structure's list, and are given only where an element's atoms differ by 0.05 e or more.", "A Bader charge is not an oxidation state: in a salt it's usually smaller, and in an alloy it also counts how the atoms share the space.", "Our own script averages the atoms' charges, and gives any maximum of the density on a bond between two like atoms of a non-metal or metalloid to those atoms.", "Electrons between the atoms, as in an electride, count as an atom's unless the density has a maximum there."], "structure": {"cell": {"a": 4.462, "c": 10.416}, "sites": [["Ba", "2g", 0, 0.5, 0.2568], ["Pd", "1a", 0, 0, 0], ["Pd", "1b", 0.5, 0.5, 0], ["Pd", "2g", 0, 0.5, 0.6242], ["Cu", "1c", 0.5, 0.5, 0.5], ["Ge", "1d", 0, 0, 0.5], ["Ge", "2g", 0, 0.5, 0.8817]], "relaxed_in": "r²SCAN", "starting_structure": "a calculated one from the Alexandria database"}, "values": {"mean_charges_e": {"Ba": 1.27, "Pd": -0.61, "Cu": 0.02, "Ge": -0.04}, "charges_of_unlike_sites_e": {"Pd1": -0.53, "Pd2": -0.53, "Pd3": -0.69}, "mean_basin_volumes_Å3": {"Ba": 24.4, "Pd": 21.4, "Cu": 15.4, "Ge": 19.2}}, "ground_state": {"method": "r²SCAN", "program": "our DFT code", "energy_above_hull_meV_per_atom": 73, "magnetic_order": "none"}, "run_times": {"this_property": ["Our DFT code, r²SCAN single point with Bader charges (10 atoms, 432 k-points): 46 s on 4 vCPUs (AMD EPYC)."]}}